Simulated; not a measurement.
{"formula": "HfZr2Ni3PdAs4", "space_group": "Pm", "property": "plasma frequency and Fermi velocity", "method": {"name": "r²SCAN", "program": "The DFT code and BoltzTraP2 26.3.1", "known_error": "In our tests on 28 metals, its plasma frequencies missed the measured ones by 13% in the median and were mostly too high, most of all in the magnets Fe and FeSn, at 1.7 and 2.6 times the measured."}, "notes": ["BoltzTraP2 interpolated the bands from 819 irreducible k-points. The sums over the Fermi surface are at 300 K, without spin–orbit coupling. The plasma frequency is Drude's, unscreened. All electrons are taken to have one mean free path λ, which isn't calculated. Correlations that make electrons heavier are left out."], "caution": "Some of these results are doubtful; see the notes after them.", "values": {"plasma_frequency_eV": 1.03, "rms_fermi_velocity_1e5_m_per_s": 2.42, "resistivity_times_mean_free_path_1e-16_ohm_m2": 120, "lowest_plasma_frequency_eV": 0.8, "highest_plasma_frequency_eV": 1.19, "resistivity_times_mean_free_path_along_best_axis_1e-16_ohm_m2": 86.0, "resistivity_times_mean_free_path_along_worst_axis_1e-16_ohm_m2": 192}, "structure": {"cell": {"a": 6.551, "b": 3.826, "c": 7.316, "beta": 90.09}, "sites": [["Hf", "1a", 0, 0, 0], ["Zr", "1a", 0.4866, 0, 0.8731], ["Zr", "1b", 0.9403, 0.5, 0.383], ["Ni", "1a", 0.0899, 0, 0.6335], ["Ni", "1b", 0.3002, 0.5, 0.1285], ["Ni", "1b", 0.8445, 0.5, 0.7513], ["Pd", "1a", 0.6067, 0, 0.2607], ["As", "1a", 0.2259, 0, 0.3189], ["As", "1a", 0.7181, 0, 0.5844], ["As", "1b", 0.2109, 0.5, 0.7927], ["As", "1b", 0.709, 0.5, 0.0558]], "relaxed_in": "r²SCAN", "starting_structure": "a calculated one from the Open Quantum Materials Database"}, "ground_state": {"method": "r²SCAN", "program": "dft", "energy_above_hull_meV_per_atom": 38, "magnetic_order": "none"}, "notes_on_the_results": {"notes": ["The plasma frequency is 1.19 eV along b, 1.05 at 5° from [10−1] and 0.80 at 11° from [101], with a root mean square of 1.03. On their own k-mesh, these sums have 0.12 states per eV and atom at the Fermi level.", "The resistivity times λ is 86.0 × 10⁻¹⁶ Ω m² along b, 123 at 9° from [10−1] and 192 at 15° from [101], with a harmonic mean of 120.", "In this method it has few carriers, whose number rests on a slight overlap of the bands, so these figures are only rough."]}, "run_times": {"this_property": ["r²SCAN single point with band energies, 5 runs (11 atoms, 240 k-points): from 34 s (bands at 120 k-points) to 1.8 min (bands at 819 k-points) on 16 vCPUs, summing to 4.8 min.", "BoltzTraP2, band interpolation and Boltzmann transport, 3 runs (11 atoms, 4 bands): from 2 s (120 irreducible k-points) to 5 s (819 irreducible k-points) on 4 vCPUs (AMD EPYC), summing to 10 s.", "Together these used 77 vCPU-minutes."]}}